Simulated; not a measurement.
{"formula": "Sr2Cu3Ga2", "space_group": "C2/m", "property": "Bader charges", "method": {"name": "r²SCAN, with Bader's analysis of the density", "program": "our DFT code", "known_error": "In our tests on over 100 crystals, our DFT code's and VASP's mean charges of an element differed by 0.01 e in the median, and by about 0.3 e at most, in perchlorates, where our DFT code's match a calculation with all the electrons."}, "notes": ["Sites are numbered by element in the order of the structure's list, and are given only where an element's atoms differ by 0.05 e or more.", "A Bader charge is not an oxidation state: in a salt it's usually smaller, and in an alloy it also counts how the atoms share the space.", "Our own script averages the atoms' charges, and gives any maximum of the density on a bond between two like atoms of a non-metal or metalloid to those atoms.", "Electrons between the atoms, as in an electride, count as an atom's unless the density has a maximum there."], "values": {"mean_charges_e": {"Sr": 1.28, "Cu": -0.51, "Ga": -0.51}, "charges_of_unlike_sites_e": {"Cu1": -0.42, "Cu2": -0.56}, "mean_basin_volumes_Å3": {"Sr": 20.9, "Cu": 20.2, "Ga": 22.3}}, "structure": {"cell": {"a": 11.492, "b": 4.08, "c": 7.242, "beta": 119.98}, "sites": [["Sr", "4i", 0.3703, 0, 0.2451], ["Cu", "2a", 0, 0, 0], ["Cu", "4i", 0.163, 0, 0.4146], ["Ga", "4i", 0.3617, 0, 0.789]], "relaxed_in": "r²SCAN", "starting_structure": "a calculated one from the Alexandria database"}, "ground_state": {"method": "r²SCAN", "program": "our DFT code", "energy_above_hull_meV_per_atom": 94, "magnetic_order": "none"}, "run_times": {"this_property": ["Our DFT code, r²SCAN single point with Bader charges (7 atoms, 672 k-points): 17 s on 16 vCPUs (AMD EPYC)."]}}